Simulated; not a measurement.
{"formula": "CsC2N7O6", "space_group": "P-1", "property": "electric field gradients and quadrupole couplings", "method": {"name": "r²SCAN", "program": "dft", "known_error": "In our tests on 74 crystals, 83 quadrupole couplings of various elements lay typically 10% from the measured ones, and within 25% four times in five, though small ones can be far off."}, "notes": ["The gradients are for atoms at rest. Vzz is the tensor's principal value of largest size. A coupling is the size of eQVzz/h, for the isotope's tabulated quadrupole moment Q (Stone, IAEA, INDC(NDS)-0833, 2021). A site's number counts its element's sites in the structure's order.", "The remaining notes are on the crystal's structure and ground state.", "The gap in r²SCAN is typically 20 to 30% too narrow, by our tests."], "caution": "Some of these results are doubtful; see the notes after them.", "values": {"sites": {"Cs": {"Vzz_1e21_V_per_m2": -3.7, "asymmetry": 0.9, "isotope": "133Cs", "quadrupole_coupling_size_MHz": 0.307, "highest_NQR_line_MHz": 0.06}, "C1": {"Vzz_1e21_V_per_m2": -2.96, "asymmetry": 0.04}, "C2": {"Vzz_1e21_V_per_m2": 0.61, "asymmetry": 0.03}, "N1": {"Vzz_1e21_V_per_m2": -0.93, "asymmetry": 0.66, "Vzz_axis": "at 64° to its shortest bond (to O)", "isotope": "14N", "quadrupole_coupling_size_MHz": 0.459, "highest_NQR_line_MHz": 0.42}, "N2": {"Vzz_1e21_V_per_m2": -0.93, "asymmetry": 0.67, "Vzz_axis": "at 64° to its shortest bond (to O)", "isotope": "14N", "quadrupole_coupling_size_MHz": 0.458, "highest_NQR_line_MHz": 0.42}, "N3": {"Vzz_1e21_V_per_m2": -9.25, "asymmetry": 0.44, "Vzz_axis": "at 53° to its shortest bond (to N)", "isotope": "14N", "quadrupole_coupling_size_MHz": 4.57, "highest_NQR_line_MHz": 3.93}, "N4": {"Vzz_1e21_V_per_m2": -8.89, "asymmetry": 0.5, "Vzz_axis": "at 53° to its shortest bond (to N)", "isotope": "14N", "quadrupole_coupling_size_MHz": 4.39, "highest_NQR_line_MHz": 3.84}, "N5": {"Vzz_1e21_V_per_m2": -8.87, "asymmetry": 0.31, "Vzz_axis": "at 61° to its shortest bond (to N)", "isotope": "14N", "quadrupole_coupling_size_MHz": 4.38, "highest_NQR_line_MHz": 3.63}, "N6": {"Vzz_1e21_V_per_m2": -1.52, "asymmetry": 0.22, "Vzz_axis": "at 63° to its shortest bond (to O)", "isotope": "14N", "quadrupole_coupling_size_MHz": 0.753, "highest_NQR_line_MHz": 0.606}, "N7": {"Vzz_1e21_V_per_m2": -8.75, "asymmetry": 0.28, "Vzz_axis": "at 61° to its shortest bond (to N)", "isotope": "14N", "quadrupole_coupling_size_MHz": 4.33, "highest_NQR_line_MHz": 3.55}, "O1": {"Vzz_1e21_V_per_m2": -22.4, "asymmetry": 0.56, "isotope": "17O", "quadrupole_coupling_size_MHz": 13.9, "highest_NQR_line_MHz": 3.95}, "O2": {"Vzz_1e21_V_per_m2": -21.5, "asymmetry": 0.62, "isotope": "17O", "quadrupole_coupling_size_MHz": 13.3, "highest_NQR_line_MHz": 3.75}, "O3": {"Vzz_1e21_V_per_m2": -22.5, "asymmetry": 0.55, "isotope": "17O", "quadrupole_coupling_size_MHz": 13.9, "highest_NQR_line_MHz": 3.96}, "O4": {"Vzz_1e21_V_per_m2": -21.9, "asymmetry": 0.61, "isotope": "17O", "quadrupole_coupling_size_MHz": 13.5, "highest_NQR_line_MHz": 3.82}, "O5": {"Vzz_1e21_V_per_m2": -21.9, "asymmetry": 0.6, "isotope": "17O", "quadrupole_coupling_size_MHz": 13.6, "highest_NQR_line_MHz": 3.83}, "O6": {"Vzz_1e21_V_per_m2": -22.1, "asymmetry": 0.54, "isotope": "17O", "quadrupole_coupling_size_MHz": 13.7, "highest_NQR_line_MHz": 3.91}}}, "structure": {"cell": {"a": 6.04, "b": 7.849, "c": 10.231, "alpha": 83.8, "beta": 78.85, "gamma": 87.55}, "sites": [["Cs", "2i", 0.2356, 0.2025, 0.3323], ["C", "2i", 0.3365, 0.2812, 0.774], ["C", "2i", 0.4927, 0.7029, 0.3491], ["N", "2i", 0.1647, 0.1439, 0.7651], ["N", "2i", 0.2064, 0.4481, 0.8098], ["N", "2i", 0.2283, 0.6233, 0.5056], ["N", "2i", 0.2859, 0.7788, 0.5233], ["N", "2i", 0.3551, 0.5721, 0.3952], ["N", "2i", 0.4368, 0.2165, 0.9021], ["N", "2i", 0.4533, 0.833, 0.4252], ["O", "2i", -0.0026, 0.5522, 0.1724], ["O", "2i", 0.0633, 0.1729, 0.674], ["O", "2i", 0.1475, 0.021, 0.8487], ["O", "2i", 0.3249, 0.5648, 0.8194], ["O", "2i", 0.3347, 0.2611, 0.0073], ["O", "2i", 0.396, 0.874, 0.1164]], "relaxed_in": "r²SCAN", "starting_structure": "a measured one from the Crystallography Open Database"}, "ground_state": {"method": "r²SCAN", "program": "dft", "energy_above_hull_meV_per_atom": 728, "magnetic_order": "none"}, "notes_on_the_results": {"notes": ["By Löwdin's projections, N3's p orbital along the axis of Vzz holds 1.47 electrons, and the two across it 1.06 each on average; N4's p orbital along the axis of Vzz holds 1.46 electrons, and the two across it 1.07 each on average; N5's p orbital along the axis of Vzz holds 1.52 electrons, and the two across it 1.11 each on average. These counts move charge from anions to cations, so they compare only between sites with like neighbours, and to about 0.03 electron. In our tests such counts followed large changes of a gradient, but not always those of about 10%.", "Where the asymmetry is near 1, Vzz's sign and axis say little."]}, "run_times": {"this_property": ["r²SCAN single point with electric field gradients (32 atoms, 90 k-points): 19 s on 16 vCPUs (AMD EPYC).", "r²SCAN single point (32 atoms, 90 k-points): 28 s on 16 vCPUs (AMD EPYC).", "Together these used 13 vCPU-minutes."]}}